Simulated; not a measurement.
{"formula": "Zr4FeCo3", "space_group": "I4/mmm", "property": "magnetocrystalline anisotropy and orbital moments", "method": {"name": "r²SCAN with spin–orbit coupling, in the projected form, by second variation, summed by tetrahedra", "program": "dft", "known_error": "On 20 ferromagnetic metals in our tests, given their measured structures and orders, it had the measured easy direction for 16 and the anisotropy constant within a factor of two for 10, but another order can reverse its sign. r²SCAN has no unique form for spins that can tilt. On 60 random magnets with small cells, in the DFT code but with smearing, older PAW data and coarser k-meshes, the spin–orbit part in its multicollinear form, which we trust less, differed from the projected form's by a median of 21%, and had the other sign for 6. In the projected form, second variation came within 10% of self-consistent runs for 56 of the 58 of those that had both."}, "notes": ["The anisotropy is for 0 K, and includes the dipolar energy. We haven't tested the orbital moments against measurements.", "An element's sites are numbered as they come in the structure.", "The remaining notes are on the crystal's structure and ground state.", "r²SCAN puts the magnetic metals Cr, Fe and Co too low in energy beside many of their compounds, so one that has been made can seem unstable, most of all where that element is among its competing phases.", "r²SCAN can give a metal moments that are too large, or that the real one lacks, and can choose the wrong order."], "structure": {"cell": {"a": 4.533, "c": 12.812}, "sites": [["Zr", "8g", 0, 0.5, 0.1243], ["Fe", "2a", 0, 0, 0], ["Co", "2b", 0, 0, 0.5], ["Co", "4e", 0, 0, 0.2509]], "relaxed_in": "r²SCAN", "starting_structure": "a calculated one from the Alexandria database"}, "values": {"anisotropy_constant_MJ_per_m3": -0.12, "anisotropy_energy_meV_per_magnetic_atom": -0.026, "easy_plane_at_right_angles_to": "c", "direction_is_clear_of_the_k_point_error": true, "field_that_turns_it_out_of_the_plane_T": 1.0, "spin_magnetisation_T": 0.3, "orbital_moments_μB": {"spins along c": {"Zr": -0.014, "Fe": 0.024, "Co1": 0.054, "Co2": 0.053}, "spins along a": {"Zr": -0.015, "Fe": 0.025, "Co1": 0.053, "Co2": 0.053}}}, "ground_state": {"method": "r²SCAN", "program": "dft", "energy_above_hull_meV_per_atom": 21, "magnetic_order": "ferromagnetic"}, "notes_on_the_results": {"notes": ["Spin–orbit coupling is added to the collinear state by second variation. In r²SCAN the spin moments within atomic spheres are Zr −0.31, Fe 1.58, Co1 1.48, Co2 1.47 μB. The magnetic atoms are taken to be those of Fe, Co1 and Co2.", "The spins lie in the plane at right angles to c. Along c they cost 0.0255 meV per magnetic atom more, so K = −0.124 MJ/m³, to within about 0.055 from the k-points and how they are summed.", "In meV per magnetic atom, the energy along a less that along c is made of −0.0028 from spin–orbit coupling in second variation with smearing, −0.0227 from removing the smearing and +0.0000 from the dipolar fields between the atoms (without a sample's shape). Half the change in each element's spin–orbit energy is Zr +0.0002, Fe −0.0037, Co +0.0007. That splits what two elements cause together equally between them, and would add up to the first part if second order were exact. The shares leave out what removing the smearing adds, so they are at best a rough guide to which element causes the anisotropy.", "Orbital moments are means over a site's atoms, projected on orthogonalised (Löwdin) atomic orbitals, in second variation, and positive where parallel to the atom's spin.", "As a magnet it has no easy axis, and so no magnetic hardness.", "The dipolar part is summed over the spin density of the run without spin–orbit coupling. It leaves out each atom's field on itself, taking an atom to be all the points that lie nearest to it.", "In its projected form, r²SCAN sees the spin density only along the direction that is being tested, so a tilt of the spins away from that direction has no exchange field.", "The finest k-mesh has 2,048 points. The directions' energies are summed on it by tetrahedra, which have no smearing but converge more slowly with the k-mesh. The density, the spin and orbital moments and the elements' shares have a Gaussian smearing of 0.1 eV. The PAW data and the cutoff, of 561 eV, are the defaults of the DFT code."]}, "run_times": {"this_property": ["r²SCAN single point (8 atoms, 256 k-points, spin-polarised): 26 s on 4 vCPUs (Intel Xeon).", "NumPy and SciPy, dipolar sum over the spin density: 5 s on 4 vCPUs (Intel Xeon).", "r²SCAN single point with force-theorem magnetic anisotropy, continued from the converged state, 2 runs (8 atoms, 256 k-points, spin-polarised): 2.8 min and 4.2 min (2,048-point k-mesh for the non-self-consistent bands) on 4 vCPUs (Intel Xeon).", "Together these used 30 vCPU-minutes."]}}